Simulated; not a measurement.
{"formula": "Hf7ZrO16", "space_group": "I-4m2", "property": "thermal expansion", "method": {"name": "the quasi-harmonic approximation to first order (Grüneisen's relation), by finite displacements in r²SCAN", "program": "The DFT code for the forces and stresses, with our own scripts for the phonons and their sums", "known_error": "In our test of r²SCAN on 31 insulators without moments, mostly simple and all bonded in three dimensions, which left out unsettled results, the mean coefficient near 300 K was typically 9% from the measured one, and nine in ten were within 20%."}, "notes": ["Wavevectors q are in the reciprocal axes of the conventional cell.", "The values leave out spin–orbit coupling.", "The remaining notes are on the crystal's structure and ground state.", "The gap in r²SCAN is typically 20 to 30% too narrow, by our tests."], "structure": {"cell": {"a": 7.16, "c": 10.412}, "sites": [["Hf", "2a", 0, 0, 0], ["Hf", "4f", 0, 0.5, 0.0005], ["Hf", "8h", 0.2501, 0.7501, 0.25], ["Zr", "2b", 0, 0, 0.5], ["O", "8i", 0.2484, 0, 0.152], ["O", "8i", 0.2504, 0, 0.9021], ["O", "8i", 0.2503, 0, 0.6521], ["O", "8i", 0.2515, 0, 0.4013]], "relaxed_in": "r²SCAN", "starting_structure": "an ordered model of a disordered alloy, made by putting other elements into a structure from the Materials Project or the Crystallography Open Database and relaxing it with the learned potential PET-OMat"}, "values": {"mean_linear_expansion_at_300_K_1e-6_per_K": null}, "ground_state": {"method": "r²SCAN", "program": "dft", "energy_above_hull_meV_per_atom": 45, "magnetic_order": "none"}, "notes_on_the_results": {"notes": ["The expansion isn't settled, since its modes vary too much over the zone: a set of wavevectors and a finer one give mean linear coefficients of 12.6 and 10.6 × 10⁻⁶/K, and differ by up to 2.7 along an axis. The numbers that follow may be far off, and aren't counted as results. The phonons are frozen waves at one special wavevector, in a supercell of 48 atoms, with the crystal pulled and pushed by up to 0.8%. As a check, another set that samples the zone more coarsely (one special wavevector, in a supercell of 48 atoms) gives a mean coefficient of 12.6 × 10⁻⁶/K and a mean Grüneisen parameter of 2.50. Along an axis the two sets' coefficients differ by up to 2.7 × 10⁻⁶/K. Both sets were chosen from the lattice alone, since none of the learned potentials could guide the choice.", "At 300 K the mean linear coefficient is 10.6 × 10⁻⁶/K: 8.5 across c and 14.9 along c. The mean coefficient is 9.2 at 200 K, 11.3 at 400 K, 11.6 at 500 K, 12.0 at 700 K and 12.2 at 1000 K, and averages 11.8 from 300 to 1000 K. By 1300 K its length along an axis has changed by over 1.7%, beyond which this first-order theory isn't trusted. At face value, and if the crystal stays solid, it gives 12.3 at 1300 K. The modes and the stiffness are kept as at 0 K, so above 300 K a real crystal's coefficient usually rises further than these do. At 100 K these wavevectors give 6.2, which may be far off, since they stand poorly for the lowest modes.", "At 300 K the coefficient is the mean Grüneisen parameter, 2.10, times the heat capacity, 2.82 J/(K cm³), over three times the bulk modulus, 186.4 GPa by Reuss's bound, all at the volume that zero-point motion gives at 0 K. The first two multiply to the thermal pressure coefficient, by which the pressure rises at fixed volume: 5.93 MPa/K. The full quasi-harmonic approximation, which lets the crystal soften as it swells, gives 11.5 × 10⁻⁶/K, and in insulators tends to overshoot. Here the full approximation takes each frequency as a straight line in the strain. In our test on seven cubic crystals, a fifth to a third of its rise over the first-order value came from that simplification.", "The lowest third of the modes, at 128 cm⁻¹ on average and with 76% of their kinetic energy on Hf, have a Grüneisen parameter of 3.01, and add 6.4 × 10⁻⁶/K to the mean coefficient. For the middle third (328 cm⁻¹, 84% on O) those are 1.75 and 3.1, and for the highest (616 cm⁻¹, 98% on O) 0.94 and 1.1. In the coarser set of wavevectors the parameters differ from these by up to 1.02, and the frequencies by up to 1%. No mode at these wavevectors has a negative Grüneisen parameter.", "If the cell were held, the thermal pressure would grow by 6.26 across c and 5.61 along c, in MPa/K. The compliances that turn that into strain, at the volume of 0 K, are S₁₁ + S₁₂ = 1.68, S₁₃ = −0.37 and S₃₃ = 3.47 per TPa.", "Zero-point motion changes the static crystal's volume by +0.67%, and warming to 300 K by a further +0.63%, which makes 11.26 Å³ per atom. That takes the bulk modulus from the static crystal's 192.5 GPa to 180.0. The heat capacity at 300 K is 19.0 J/(K·mol of atoms) at constant volume, and 19.4 at constant pressure.", "The calculated modes' frequencies follow, in cm⁻¹ at the volume of 0 K, with each one's Grüneisen parameter under an even pressure in brackets. At q = (1/2, 0, 1/2): 53 (6.87), 58 (6.05), 84 (1.51), 86 (1.95), 92 (4.50), 92 (4.63), 93 (4.48), 97 (2.54), 104 (2.69), 107 (3.22), 114 (2.90), 117 (2.70), 128 (1.98), 130 (2.05), 133 (2.01), 144 (1.77), 152 (1.68), 165 (2.68), 182 (2.12), 183 (1.97), 184 (3.63), 184 (2.01), 192 (3.68), 197 (2.26), 204 (2.59), 213 (1.76), 233 (2.45), 244 (2.35), 250 (2.56), 252 (2.45), 254 (2.66), 256 (2.42), 285 (1.56), 285 (1.51), 287 (1.51), 292 (1.35), 374 (0.92), 379 (0.45), 381 (1.65), 383 (1.20), 395 (1.10), 399 (1.11), 401 (1.04), 404 (1.31), 405 (2.02), 405 (1.70), 443 (1.76), 445 (1.74), 503 (0.83), 506 (0.77), 542 (1.36), 542 (1.35), 543 (1.36), 544 (1.37), 560 (1.13), 563 (1.08), 568 (1.50), 569 (1.50), 597 (0.92), 602 (0.88), 603 (0.87), 603 (0.89), 641 (0.89), 649 (0.85), 681 (0.53), 684 (0.56), 708 (0.51), 711 (0.52), 714 (0.49), 2 × 715 (0.50), 717 (0.48).", "In DFT the crystal has no imaginary mode at the wavevectors that were calculated for these numbers, at the volume that it has at rest. But in the learned potentials PET-OMAD, PET-MAD and PET-OMat, which relax the structure in place of DFT, the crystal has imaginary modes of 39i, 51i and 45i cm⁻¹ at rest or under a slight strain. None of the distortions that DFT tried, frozen in with nothing relaxed, lowers its energy noticeably. If it has a very soft mode after all, so few wavevectors miss what that adds. Left out are defects, melting and other changes of phase, and any anharmonicity beyond the modes' shift with strain.", "A separate calculation of its harmonic spectrum, by frozen waves, found no imaginary mode at its own wavevectors."]}, "run_times": {"this_property": ["The learned potential PET-OMAD, relaxation, and quasi-harmonic phonons in supercells (24-atom unit cell): 4.2 min on 4 vCPUs (AMD EPYC).", "The learned potential PET-MAD, relaxation, and quasi-harmonic phonons in supercells (24-atom unit cell): 5.7 min on 4 vCPUs (AMD EPYC).", "The learned potential PET-OMat, relaxation, and quasi-harmonic phonons in supercells (24-atom unit cell): 3.3 min on 4 vCPUs (Intel Xeon).", "The learned potential PET-MAD, search for soft phonons and shears in small supercells, with nothing relaxed (24-atom unit cell, 4 irreducible q-points): 56 s on 4 vCPUs (Intel Xeon).", "The learned potential PET-OMat, search for soft phonons and shears in small supercells, with nothing relaxed (24-atom unit cell, 4 irreducible q-points): 34 s on 4 vCPUs (Intel Xeon).", "r²SCAN single point, 246 runs: from 22 s (24 atoms, 144 k-points) to 52 s (48 atoms, 24 k-points) on 16 vCPUs (AMD EPYC), summing to 2.3 h.", "r²SCAN single point, 33 runs (24 atoms): from 33 s to 54 s (both of those: 5×5×5 k-mesh) on 4 vCPUs (AMD EPYC), summing to 22 min.", "Together these used 39 vCPU-hours."]}}